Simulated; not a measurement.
{"formula": "CaLaAu4Zn2", "space_group": "P4/mmm", "property": "Mössbauer parameters", "of": {"nucleus": "197Au"}, "method": {"name": "r²SCAN", "program": "dft", "known_error": "Those of linear gold(I) were 11 to 38% too small, and those of square-planar gold(III) up to 1.9 mm/s off, most of all where the measured one is near zero."}, "notes": ["Spin–orbit coupling is left out, which can move the gradients at and beside Au. In our tests it moved some heavy elements' by next to nothing, and Bi's in Bi₂Se₃ by over half.", "The line was fitted to shifts from −1.47 to +2.45 mm/s, so one outside that range may be further off."], "values": {"sites": {"Au": {"isomer_shift_mm_per_s": null, "quadrupole_splitting_mm_per_s": 0.25, "Vzz_1e21_V_per_m2": 2.33, "asymmetry": 0.32, "Vzz_axis": "at right angles to c"}}}, "structure": {"cell": {"a": 4.936, "c": 6.861}, "sites": [["Ca", "1a", 0, 0, 0], ["La", "1d", 0.5, 0.5, 0.5], ["Au", "4i", 0, 0.5, 0.231], ["Zn", "1b", 0, 0, 0.5], ["Zn", "1c", 0.5, 0.5, 0]], "relaxed_in": "r²SCAN", "starting_structure": "a calculated one from the Open Quantum Materials Database"}, "ground_state": {"method": "r²SCAN", "program": "dft", "energy_above_hull_meV_per_atom": 141, "magnetic_order": "none"}, "notes_on_the_results": {"notes": ["The parameters are for atoms at rest. Velocities are for the γ ray of 77.3 keV. The splitting has the sign of eQVzz, for the ground level's tabulated quadrupole moment Q of +547 mb (Stone, IAEA, INDC(NDS)-0833, 2021).", "At Au the isomer shift comes out as +5.93 mm/s.", "At Au, a coarser mesh of k-points changes the quadrupole splitting by 0.03 mm/s.", "By Löwdin's projections in the DFT code, Au's d orbitals hold 9.70 electrons, and dxy + dx²−y² − (dxz + dyz)/2 − dz² is −0.02, with z along the axis of Vzz. These counts move charge from anions to cations, so they compare only between sites with like neighbours, and to about 0.03 electron. A positive imbalance makes Vzz more positive, but uneven p orbitals, which aren't counted, often outweigh it.", "The isomer shift is against a source in Pt, from the density at the nucleus by a straight line that is fitted to the measured shifts of 12 sites. It misses those by nearly a fifth of their range, so the shift isn't given as a value."]}, "run_times": {"this_property": ["r²SCAN single point with electric field gradients (8 atoms, 2,304 k-points): 2.0 min on 4 vCPUs (Intel Xeon).", "r²SCAN single point with electric field gradients on a coarser k-mesh as a check (8 atoms, 1,134 k-points): 40 s on 4 vCPUs (Intel Xeon).", "r²SCAN single point (8 atoms, 490 k-points): 21 s on 4 vCPUs (Intel Xeon).", "Together these used 12 vCPU-minutes."]}}